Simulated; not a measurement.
{"material": "amorphous SiO₂/largely crystalline HfO₂ with an oxide layer of 50% Ga and 50% Ti", "family": "dipole layers between amorphous silica and largely crystalline hafnia", "design": {"dopant": "Ga", "codopant": "Ti", "share": 50}, "added_cations_1e14_per_cm2": {"Ga": 3.63, "Ti": 3.63}, "method": "Learned potentials made this structure. NEP89 quenched the two films, and PET-MAD relaxed them, and then, with every mass set to 25 u, melted the middle of the stack at 5000 K, held it at 3200 K for 4.5 ps, cooled it to 1400 K in 9 ps and then to 100 K, and relaxed it. r²SCAN at 500 eV (PAW, Γ point, dipole correction) then relaxed it for up to 12 steps, towards 0.12 eV/Å. Atoms tagged 0 stayed where the potentials put them, and those tagged 2 moved as one body. The undoped stacks' and crystalline oxides' values were calculated beforehand in the DFT code, with the same PAW files. A threshold shift is the vacuum step of a blank, which is the same stack with a layer of HfO₂, less this stack's.", "check_against_measurements": "This method missed its check: for six elements, differences between mean shifts were 0.32 V off, where 0.25 was allowed and predicting no change gives 0.44. That supports a large change's direction, and not its size. The other quantities are unchecked. No measured shift was compared for Ga. Measured with Ti alone, in other stacks: about +0.25 V for 1 nm of its oxide (Maeng et al., Applied Physics Letters 96, 082905, 2010).", "limits": "There is no silicon channel, gate metal or fixed charge, and the layer was put at the interface by hand. The potentials have no explicit long-range electrostatics. PET-MAD's energies favour large dipoles more than r²SCAN's do, so it probably exaggerates differences between layers. The slab's free faces can set its gap. The melt's height is fixed by an assumed volume for each oxide, which the added thickness mostly repeats.", "note": "This is one small glass. Its step scatters from glass to glass by 0.6 to 1.2 V, depending on the layer, so only the mean of many is a prediction. A state's shares are as the DFT code divides it among the atoms, and another division would give other shares.", "zero_of_the_shifts": "The blank only adds HfO₂ to HfO₂, which should shift nothing, yet its vacuum step lies 0.26 ± 0.05 V from that of the stack with no layer, for an unknown cause. So the zero of these shifts is unsure by about that much, and those from the blank were mostly more negative than the measured ones.", "threshold_shift_of_all_cells_V": {"mean": 0.102, "standard_error": 0.063, "cells": 127, "mean_from_the_stack_with_no_layer": 0.364}, "r2SCAN": {"vacuum_step_hafnia_less_silica_eV": -2.418, "slab_gap_eV": 3.033, "highest_filled_state_shares": {"O": 0.96, "Si": 0.03, "Hf": 0.01, "Ti": 0.01, "Ga": 0.0}, "lowest_empty_state_shares": {"O": 0.19, "Si": 0.01, "Hf": 0.02, "Ti": 0.76, "Ga": 0.02}, "threshold_shift_V": 0.778, "largest_force_left_eV_per_angstrom": 0.087, "dopants": {"Ga": {"effective_coordination_number": 4.4, "oxygen_bond_angstrom": 1.916, "share_of_its_oxygens_on_Si": 0.06, "share_of_its_oxygens_on_Hf": 0.88}, "Ti": {"effective_coordination_number": 4.31, "oxygen_bond_angstrom": 1.878, "share_of_its_oxygens_on_Si": 0.32, "share_of_its_oxygens_on_Hf": 0.68}}, "Si_O_Si_bridges": 42, "oxygens_on_one_Si": 12, "O_O_bonds": 0}, "HSE06_on_that_structure": {"vacuum_step_hafnia_less_silica_eV": -2.561, "slab_gap_eV": 4.352}, "structure_from_the_learned_potentials": {"cell_angstrom": [10.5, 10.5, 29.0], "elements": "O O Si O Si O Si O O O O Si O Si O O Si O O O O O O Si O O O O Si O O O Si Si Si O O Si O O Si O Si O O Si Si O O Si O Si Si O Si Si O O O O O O O O O O O Si O O Si Si O O Hf Hf O O O Hf Hf O O O O Hf Hf O Hf O Hf Hf O O O O O O O Hf Hf O O O O O O O O O Hf Hf O O O Hf Hf O O Hf O Hf O O O O Hf O Hf Hf O Hf Hf O O O O O Hf O Hf O O O O O O Ti Ga Ti Ti O O O Ga O Ga O O O O O O Ti O Ga", "tags": "0000110011101101010100000011000010000101101100111010111101000110010010101112212211121221222121112122111121111221121212222122211122211222121212211111111111111111111111", "positions_angstrom": [[2.664, 7.051, 7.69], [5.564, 3.476, 8.162], [6.219, 0.589, 7.192], [2.446, 10.055, 9.102], [3.066, 5.168, 13.348], [6.454, 9.833, 10.077], [6.163, 3.412, 6.661], [1.375, 8.033, 5.657], [9.642, 0.117, 12.711], [6.932, 7.04, 10.324], [0.195, 7.428, 12.514], [8.824, 4.387, 7.479], [2.94, 9.222, 11.89], [5.281, 2.532, 11.713], [7.292, 1.156, 8.304], [0.746, 5.314, 11.177], [5.41, 6.345, 6.168], [4.079, 7.328, 9.888], [6.736, 7.254, 5.858], [8.682, 0.77, 10.402], [0.376, 8.959, 7.909], [8.032, 5.595, 8.159], [9.531, 3.603, 8.719], [0.558, 3.048, 8.741], [3.46, 4.846, 8.74], [6.916, 9.828, 6.457], [5.904, 3.422, 12.966], [5.681, 8.399, 12.114], [0.179, 8.973, 6.31], [4.008, 6.889, 5.474], [3.392, 2.081, 8.762], [5.607, 4.732, 5.844], [0.97, 3.83, 11.742], [7.649, 8.38, 6.649], [3.836, 6.4, 8.617], [9.908, 4.815, 6.338], [5.872, 1.86, 6.194], [9.374, 10.098, 11.25], [5.21, 6.528, 7.766], [1.394, 7.643, 10.064], [9.758, 3.108, 14.36], [7.77, 8.082, 8.259], [6.837, 8.534, 11.001], [9.492, 6.801, 10.016], [9.162, 8.438, 6.011], [3.307, 0.58, 8.139], [8.095, 6.823, 9.214], [10.318, 3.392, 12.838], [9.788, 1.533, 14.747], [0.934, 4.253, 6.233], [5.432, 2.922, 15.844], [4.21, 3.451, 9.025], [7.172, 0.79, 9.886], [0.064, 8.915, 18.118], [1.152, 9.095, 9.337], [0.074, 0.317, 13.984], [0.987, 2.714, 5.611], [4.507, 3.477, 10.636], [1.383, 4.032, 7.762], [1.86, 5.415, 5.6], [4.829, 0.07, 7.888], [1.01, 2.956, 10.337], [6.438, 1.884, 10.798], [2.594, 0.757, 6.684], [7.766, 3.491, 6.68], [8.247, 3.811, 14.619], [0.278, 0.039, 5.804], [2.464, 6.873, 6.07], [8.347, 8.86, 11.484], [0.528, 1.597, 7.993], [0.299, 6.852, 11.002], [1.073, 1.298, 6.463], [9.516, 4.773, 17.61], [4.824, 6.789, 19.827], [8.805, 5.384, 19.363], [2.409, 8.756, 23.106], [0.938, 8.758, 21.712], [10.146, 6.946, 19.752], [8.909, 8.767, 21.505], [2.411, 1.754, 23.105], [6.141, 0.157, 18.205], [6.766, 5.124, 16.343], [2.398, 7.217, 19.388], [1.263, 0.007, 23.526], [7.871, 7.262, 18.65], [2.41, 5.252, 23.103], [10.327, 3.505, 21.99], [2.644, 3.664, 16.303], [7.664, 5.257, 23.09], [3.708, 7.004, 23.476], [5.073, 7.006, 22.0], [3.348, 1.816, 19.452], [3.707, 0.005, 23.481], [4.745, 3.49, 19.811], [5.758, 10.055, 16.375], [2.907, 9.429, 17.579], [8.91, 1.756, 21.508], [5.516, 8.711, 18.496], [0.942, 5.254, 21.707], [5.071, 0.006, 22.002], [3.203, 5.217, 19.468], [3.591, 6.221, 12.294], [2.275, 0.017, 19.735], [1.54, 7.271, 16.354], [3.655, 8.76, 21.52], [9.35, 6.624, 15.228], [1.69, 5.367, 17.908], [2.139, 3.452, 19.443], [4.4, 5.103, 17.801], [6.185, 8.757, 21.706], [5.074, 3.505, 22.0], [0.907, 3.43, 17.443], [9.717, 3.518, 19.856], [6.187, 1.754, 21.713], [1.99, 5.905, 14.352], [10.328, 7.006, 21.988], [3.673, 8.817, 19.385], [8.96, 7.009, 23.458], [6.517, 0.004, 23.524], [7.662, 8.757, 23.092], [8.913, 5.258, 21.505], [5.934, 6.755, 18.086], [1.263, 3.506, 23.526], [8.958, 0.009, 23.468], [3.659, 1.753, 21.519], [10.268, 1.636, 17.887], [0.43, 7.462, 14.535], [4.476, 7.266, 16.574], [7.665, 1.755, 23.096], [10.325, 0.009, 21.993], [3.707, 3.501, 23.476], [3.272, 0.068, 13.343], [5.881, 3.566, 17.914], [6.187, 5.257, 21.706], [6.518, 3.509, 23.521], [1.266, 7.003, 23.521], [3.568, 0.58, 15.342], [8.958, 3.508, 23.461], [8.95, 1.636, 19.371], [3.659, 5.252, 21.519], [3.011, 5.816, 16.2], [0.941, 1.757, 21.711], [6.519, 7.008, 23.519], [4.854, 0.165, 19.863], [7.945, 10.206, 18.991], [4.673, 1.792, 17.874], [7.219, 2.1, 18.369], [3.999, 7.842, 11.607], [0.976, 7.25, 18.169], [1.01, 0.077, 18.383], [6.057, 4.065, 14.659], [0.094, 3.807, 15.57], [1.506, 0.862, 13.489], [6.888, 4.959, 18.968], [8.996, 8.664, 19.312], [10.257, 0.136, 19.906], [8.694, 5.124, 15.97], [2.127, 1.575, 17.66], [2.373, 3.88, 12.625], [0.23, 9.433, 14.803], [3.673, 8.813, 14.417], [4.28, 4.955, 14.5], [4.388, 1.392, 12.41], [4.123, 9.237, 16.08], [0.205, 9.792, 10.431], [3.58, 2.07, 16.296]]}, "structure_after_r2SCAN": {"cell_angstrom": [10.5, 10.5, 29.0], "elements": "O O Si O Si O Si O O O O Si O Si O O Si O O O O O O Si O O O O Si O O O Si Si Si O O Si O O Si O Si O O Si Si O O Si O Si Si O Si Si O O O O O O O O O O O Si O O Si Si O O Hf Hf O O O Hf Hf O O O O Hf Hf O Hf O Hf Hf O O O O O O O Hf Hf O O O O O O O O O Hf Hf O O O Hf Hf O O Hf O Hf O O O O Hf O Hf Hf O Hf Hf O O O O O Hf O Hf O O O O O O Ti Ga Ti Ti O O O Ga O Ga O O O O O O Ti O Ga", "tags": "0000110011101101010100000011000010000101101100111010111101000110010010101112212211121221222121112122111121111221121212222122211122211222121212211111111111111111111111", "positions_angstrom": [[2.664, 7.051, 7.69], [5.564, 3.476, 8.162], [6.219, 0.589, 7.192], [2.446, 10.055, 9.102], [3.046, 5.192, 13.217], [6.445, 9.833, 10.081], [6.163, 3.412, 6.661], [1.375, 8.033, 5.657], [9.576, 0.102, 12.683], [6.929, 7.017, 10.316], [0.219, 7.458, 12.423], [8.824, 4.387, 7.479], [2.917, 9.273, 11.754], [5.327, 2.54, 11.654], [7.292, 1.156, 8.304], [0.769, 5.308, 11.128], [5.41, 6.345, 6.168], [4.114, 7.392, 9.838], [6.736, 7.254, 5.858], [8.715, 0.715, 10.341], [0.376, 8.959, 7.909], [8.032, 5.595, 8.159], [9.531, 3.603, 8.719], [0.558, 3.048, 8.741], [3.46, 4.846, 8.74], [6.916, 9.828, 6.457], [5.955, 3.471, 12.867], [5.67, 8.386, 12.096], [0.179, 8.973, 6.31], [4.008, 6.889, 5.474], [3.392, 2.081, 8.762], [5.607, 4.732, 5.844], [0.968, 3.822, 11.686], [7.649, 8.38, 6.649], [3.836, 6.4, 8.617], [9.908, 4.815, 6.338], [5.872, 1.86, 6.194], [9.373, 10.052, 11.22], [5.21, 6.528, 7.766], [1.422, 7.614, 10.002], [9.75, 3.133, 14.255], [7.77, 8.082, 8.259], [6.826, 8.516, 10.978], [9.496, 6.796, 9.987], [9.162, 8.438, 6.011], [3.307, 0.58, 8.139], [8.092, 6.818, 9.202], [10.28, 3.394, 12.732], [9.757, 1.567, 14.676], [0.934, 4.253, 6.233], [5.446, 3.001, 15.676], [4.21, 3.451, 9.025], [7.194, 0.77, 9.87], [0.076, 8.979, 17.906], [1.166, 9.085, 9.322], [0.057, 0.369, 13.899], [0.987, 2.714, 5.611], [4.529, 3.494, 10.623], [1.383, 4.032, 7.762], [1.86, 5.415, 5.6], [4.829, 0.07, 7.888], [1.032, 2.928, 10.314], [6.504, 1.892, 10.783], [2.594, 0.757, 6.684], [7.766, 3.491, 6.68], [8.257, 3.865, 14.514], [0.278, 0.039, 5.804], [2.464, 6.873, 6.07], [8.337, 8.826, 11.46], [0.528, 1.597, 7.993], [0.319, 6.84, 10.93], [1.073, 1.298, 6.463], [9.511, 4.816, 17.413], [4.826, 6.864, 19.61], [8.802, 5.445, 19.148], [2.404, 8.824, 22.88], [0.934, 8.827, 21.486], [10.148, 7.014, 19.535], [8.904, 8.835, 21.279], [2.406, 1.822, 22.879], [6.156, 0.22, 17.968], [6.758, 5.244, 16.171], [2.408, 7.286, 19.189], [1.258, 0.075, 23.301], [7.896, 7.328, 18.406], [2.405, 5.32, 22.877], [10.322, 3.573, 21.764], [2.677, 3.728, 16.143], [7.659, 5.325, 22.864], [3.703, 7.073, 23.25], [5.068, 7.074, 21.774], [3.358, 1.868, 19.235], [3.702, 0.073, 23.255], [4.762, 3.544, 19.599], [5.772, 10.105, 16.153], [2.924, 9.497, 17.385], [8.905, 1.824, 21.282], [5.549, 8.782, 18.301], [0.937, 5.323, 21.481], [5.066, 0.074, 21.777], [3.207, 5.288, 19.258], [3.549, 6.21, 12.13], [2.276, 0.078, 19.531], [1.579, 7.336, 16.201], [3.651, 8.828, 21.294], [9.372, 6.702, 15.077], [1.683, 5.427, 17.73], [2.166, 3.506, 19.237], [4.412, 5.171, 17.606], [6.18, 8.825, 21.481], [5.069, 3.573, 21.774], [0.925, 3.487, 17.261], [9.75, 3.583, 19.637], [6.182, 1.822, 21.487], [1.986, 5.957, 14.21], [10.324, 7.074, 21.763], [3.699, 8.876, 19.159], [8.955, 7.077, 23.232], [6.512, 0.072, 23.299], [7.657, 8.826, 22.866], [8.908, 5.326, 21.279], [5.952, 6.825, 17.858], [1.258, 3.574, 23.301], [8.954, 0.077, 23.242], [3.654, 1.821, 21.293], [10.286, 1.696, 17.677], [0.46, 7.533, 14.41], [4.487, 7.34, 16.389], [7.66, 1.823, 22.87], [10.32, 0.077, 21.767], [3.702, 3.57, 23.25], [3.212, 0.124, 13.178], [5.891, 3.635, 17.736], [6.182, 5.325, 21.48], [6.513, 3.578, 23.295], [1.261, 7.072, 23.295], [3.561, 0.63, 15.166], [8.953, 3.576, 23.235], [8.96, 1.709, 19.138], [3.654, 5.32, 21.294], [3.034, 5.885, 16.028], [0.936, 1.825, 21.485], [6.514, 7.076, 23.294], [4.864, 0.232, 19.64], [7.961, 10.274, 18.756], [4.685, 1.849, 17.662], [7.226, 2.168, 18.165], [3.985, 7.874, 11.55], [0.976, 7.307, 17.991], [1.029, 0.139, 18.168], [6.069, 4.169, 14.514], [0.145, 3.842, 15.405], [1.458, 0.945, 13.337], [6.892, 5.039, 18.78], [9.008, 8.738, 19.062], [10.255, 0.197, 19.684], [8.685, 5.218, 15.798], [2.142, 1.628, 17.452], [2.364, 3.859, 12.583], [0.296, 9.505, 14.731], [3.621, 8.843, 14.235], [4.283, 5.023, 14.35], [4.421, 1.416, 12.347], [4.121, 9.304, 15.872], [0.231, 9.739, 10.456], [3.604, 2.14, 16.088]]}, "run_times": ["melt and quench of 2 cells with the learned potential PET-MAD, 64 runs (166 atoms): 3,446 to 5,649 s each on 4 vCPUs (AMD EPYC).", "r²SCAN relaxation, 128 runs (166 atoms): 92 to 744 s each on 16 vCPUs (AMD EPYC, Intel Xeon).", "HSE06 single point, 4 runs (166 atoms): 446 to 1,304 s each on 16 vCPUs (AMD EPYC, Intel Xeon)."]}